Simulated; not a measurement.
{"material": "amorphous Al₈₀B₁₀Si₁₀ oxide", "family": "silicate glasses and oxynitrides", "design": {"base": "Al", "second": "Si", "second_percent": 10, "third": "B", "third_percent": 10, "fourth": null, "fourth_percent": 0, "nitrogen": 0}, "nominal_atomic_percent": {"Al": 31.37, "B": 3.92, "O": 60.78, "Si": 3.92}, "method": "One cell of this glass, which learned potentials quenched from the melt and DFT then relaxed. One cell's values scatter about the glass's. Springs kept the hot anions from pairing. So fast a quench leaves more disorder than a real glass has, and the composition may really crystallise or unmix. VASP then calculated the cells in r²SCAN+rVV10 at one k-point, without spin. A cell counts as relaxed if no force is over 0.15 eV/Å. A learned potential proposes how the ions follow a strain or a field, and directions in which it slides are pinned. That can leave one cell's modulus a fifth too high. The moduli are Voigt's averages, an upper bound. Neighbours are counted within 1.32 times the cation's usual distance to its three nearest anions, and their means are over the cations. The mean bond length averages each kind of bond's median. The formation energy is from the elements' crystals and molecules, whose runs had their own cutoff and k-meshes, with no correction. The electrons' responses are plain r²SCAN's. The spectrum is of independent electrons on a finer mesh, with the empty bands raised by HSE06's shift. Tauc's line is fitted where α is 30,000 to 200,000 per cm, and no gap is given where it ends well below the cells' lowest transitions. The index is at 633 nm, from ε∞ in a finite field, with that spectrum's dispersion.", "check_against_measurements": {"summary": "Against measurements on dense films and bulk glasses of oxides and oxynitrides, this method's mean error, and its root-mean-square error in a change, were: density 1% low and 5% (45 cases); Young's modulus 18% low and 21% (29 cases); index 1% high and 3% (34 cases); dielectric constant κ 3% low and 37% (76 cases); Tauc gap 13% low and 23% (31 cases, and 1 with no value). Over amorphous materials of all sorts, they were 1% high and 2% for 50 bond lengths, and 1% high and 13% for 53 coordination numbers. No formation energy or thermal conductivity was compared.", "properties": {"density": {"bar": "met", "least_change_taken_as_resolved": "12%"}, "Young's modulus": {"bar": "missed, with an error in a change of 21% (23% among films), against a bar of 11% and 64% for predicting no change", "least_change_taken_as_resolved": "26%"}, "refractive index": {"bar": "missed, with an error in a change of 4.1% among films, against a bar of 3.5% and 19% for predicting no change", "least_change_taken_as_resolved": "7%"}, "dielectric constant κ": {"bar": "missed, with an error in a change of 37% (45% among films), against a bar of 15% and 90% for predicting no change", "least_change_taken_as_resolved": "45%"}, "Tauc gap": {"bar": "missed, with an error in a change of 23%, against a bar of 9% and 39% for predicting no change", "least_change_taken_as_resolved": "26%"}, "mean bond length": {"bar": "missed, with an error in a change of 2.7% among films, against a bar of 2% and 22% for predicting no change", "least_change_taken_as_resolved": "4%"}, "mean coordination number": {"bar": "missed, with an error in a change of 13% (15% among films), against a bar of 10% and 69% for predicting no change", "least_change_taken_as_resolved": "17%"}}}, "atoms_in_the_cell": {"Al": 32, "B": 4, "O": 62, "Si": 4}, "density_g_per_cm3": 2.976, "youngs_modulus_gpa": 146.766, "mean_coordination": 4.45, "mean_bond_length_angstrom": 1.771, "formation_energy_ev_per_atom": -3.103, "static_dielectric_constant": 7.885, "refractive_index": 1.639, "tauc_gap_ev": 5.735, "bulk_modulus_gpa": 110.956, "shear_modulus_gpa": 57.351, "electronic_dielectric_constant": 2.651, "hse06_gap_between_levels_at_gamma_ev": 5.551, "failures": [], "structure_from_the_learned_potential": {"cubic_cell_side_angstrom": 10.397, "positions_angstrom": {"Al": [[4.925, 6.036, 4.363], [7.04, 7.608, 3.685], [1.866, 1.242, 9.962], [5.534, 5.292, 8.811], [9.228, 8.547, 5.746], [0.545, 3.04, 1.785], [3.155, 4.018, 9.776], [5.036, 0.482, 6.98], [9.622, 8.672, 2.748], [0.14, 9.723, 8.551], [5.834, 2.488, 8.508], [2.92, 0.524, 1.909], [8.437, 2.984, 0.089], [3.849, 0.955, 4.469], [4.855, 5.284, 1.347], [8.698, 1.49, 3.049], [1.55, 9.29, 4.198], [6.73, 5.386, 6.369], [8.527, 3.683, 7.694], [2.952, 9.179, 6.913], [1.23, 8.518, 1.082], [9.696, 0.052, 0.718], [3.407, 3.796, 2.949], [6.985, 10.286, 5.233], [0.601, 3.426, 4.558], [0.851, 7.04, 7.919], [8.194, 0.743, 8.134], [9.774, 0.931, 5.891], [6.364, 8.289, 7.413], [4.491, 8.318, 2.041], [1.94, 2.018, 7.237], [4.705, 10.057, 10.005]], "B": [[2.634, 6.926, 5.624], [0.182, 4.604, 9.614], [8.566, 7.681, 9.203], [9.739, 5.679, 5.973]], "O": [[5.165, 0.802, 8.777], [1.816, 7.353, 10.307], [6.788, 4.156, 7.844], [4.057, 6.844, 1.181], [3.603, 4.034, 1.13], [8.781, 7.922, 4.041], [5.109, 4.714, 5.781], [7.128, 1.458, 2.152], [9.753, 8.531, 1.014], [8.451, 6.525, 9.966], [5.156, 2.354, 6.81], [0.088, 9.724, 5.038], [2.778, 3.47, 6.605], [1.563, 8.765, 7.893], [9.845, 2.821, 3.313], [4.583, 0.857, 2.719], [9.979, 7.004, 6.365], [0.672, 5.449, 8.698], [9.411, 3.868, 9.218], [0.172, 4.951, 5.257], [9.095, 0.094, 9.484], [2.243, 6.574, 6.84], [8.57, 5.068, 6.507], [3.705, 5.776, 9.29], [7.327, 6.814, 2.059], [4.208, 8.437, 9.576], [9.366, 9.983, 7.076], [2.964, 9.116, 1.778], [5.181, 7.639, 3.47], [6.092, 5.593, 0.114], [1.757, 1.807, 1.387], [2.261, 2.745, 9.039], [8.913, 2.093, 7.123], [3.205, 6.172, 4.676], [3.448, 0.669, 0.188], [8.053, 4.358, 1.1], [9.568, 1.969, 0.942], [0.991, 10.089, 0.124], [3.936, 2.76, 4.42], [4.857, 4.86, 3.031], [0.948, 8.289, 2.9], [3.124, 0.602, 6.512], [0.735, 4.271, 0.433], [0.757, 2.087, 5.752], [6.793, 9.612, 3.445], [2.379, 0.371, 3.71], [2.589, 8.389, 5.331], [9.48, 0.025, 2.502], [7.351, 8.594, 5.893], [6.006, 6.519, 7.572], [7.411, 2.132, 9.289], [5.282, 0.337, 5.17], [1.077, 0.87, 8.316], [4.81, 3.684, 9.213], [6.671, 6.243, 4.82], [9.845, 7.986, 8.764], [8.344, 0.979, 4.753], [5.629, 9.592, 1.155], [7.469, 8.38, 8.782], [4.735, 9.043, 7.146], [6.856, 0.32, 7.058], [1.699, 3.755, 3.184]], "Si": [[6.099, 0.252, 2.38], [4.216, 3.39, 5.965], [3.374, 7.175, 10.079], [7.623, 5.884, 0.794]]}}, "structure_relaxed_by_dft": {"cubic_cell_side_angstrom": 10.391, "positions_angstrom": {"Al": [[4.928, 6.032, 4.365], [7.033, 7.609, 3.686], [1.855, 1.245, 9.957], [5.53, 5.28, 8.796], [9.222, 8.545, 5.744], [0.547, 3.041, 1.792], [3.164, 4.014, 9.765], [5.034, 0.486, 6.971], [9.61, 8.668, 2.749], [0.139, 9.718, 8.553], [5.839, 2.481, 8.497], [2.916, 0.522, 1.899], [8.439, 2.978, 0.088], [3.85, 0.956, 4.455], [4.856, 5.279, 1.341], [8.693, 1.496, 3.047], [1.55, 9.28, 4.196], [6.735, 5.381, 6.359], [8.524, 3.679, 7.686], [2.952, 9.176, 6.917], [1.221, 8.51, 1.08], [9.683, 0.052, 0.719], [3.408, 3.793, 2.942], [6.983, 10.289, 5.232], [0.607, 3.426, 4.554], [0.854, 7.039, 7.931], [8.196, 0.746, 8.125], [9.778, 0.929, 5.886], [6.355, 8.275, 7.406], [4.481, 8.316, 2.05], [1.937, 2.022, 7.238], [4.699, 10.047, 9.987]], "B": [[2.634, 6.916, 5.635], [0.178, 4.606, 9.618], [8.56, 7.677, 9.203], [9.742, 5.681, 5.971]], "O": [[5.169, 0.8, 8.77], [1.817, 7.345, 10.305], [6.787, 4.153, 7.835], [4.075, 6.845, 1.17], [3.597, 4.036, 1.125], [8.775, 7.913, 4.043], [5.118, 4.708, 5.769], [7.124, 1.464, 2.149], [9.733, 8.525, 1.013], [8.443, 6.519, 9.967], [5.153, 2.351, 6.804], [0.086, 9.72, 5.03], [2.777, 3.477, 6.612], [1.563, 8.766, 7.895], [9.842, 2.82, 3.313], [4.58, 0.856, 2.711], [9.977, 7.008, 6.368], [0.673, 5.448, 8.701], [9.4, 3.868, 9.211], [0.185, 4.949, 5.259], [9.076, 0.088, 9.48], [2.25, 6.573, 6.859], [8.569, 5.066, 6.501], [3.707, 5.767, 9.286], [7.305, 6.809, 2.059], [4.205, 8.43, 9.549], [9.364, 9.977, 7.072], [2.959, 9.109, 1.767], [5.172, 7.641, 3.479], [6.093, 5.574, 0.106], [1.751, 1.8, 1.389], [2.245, 2.753, 9.039], [8.924, 2.093, 7.118], [3.208, 6.161, 4.687], [3.434, 0.656, 0.172], [8.049, 4.347, 1.103], [9.57, 1.963, 0.939], [0.98, 10.078, 0.115], [3.929, 2.759, 4.417], [4.853, 4.862, 3.029], [0.942, 8.29, 2.896], [3.124, 0.604, 6.525], [0.708, 4.278, 0.455], [0.765, 2.085, 5.744], [6.791, 9.604, 3.44], [2.385, 0.36, 3.705], [2.584, 8.384, 5.335], [9.463, 0.026, 2.501], [7.346, 8.6, 5.893], [5.999, 6.511, 7.564], [7.412, 2.135, 9.28], [5.28, 0.338, 5.162], [1.064, 0.876, 8.314], [4.807, 3.672, 9.199], [6.673, 6.246, 4.819], [9.842, 7.98, 8.766], [8.341, 0.981, 4.751], [5.615, 9.585, 1.15], [7.457, 8.367, 8.775], [4.736, 9.04, 7.132], [6.855, 0.339, 7.049], [1.701, 3.752, 3.18]], "Si": [[6.098, 0.251, 2.372], [4.213, 3.391, 5.962], [3.376, 7.17, 10.069], [7.615, 5.874, 0.799]]}}, "run_times": ["melt and quench on the learned potential PET-MAD-S 1.6 (with VASP's single points, to correct its pressure), 6 runs (102 atoms): 4,654 to 7,588 s each on 4 vCPUs (AMD EPYC, Intel Xeon).", "r²SCAN+rVV10 relaxation in VASP, 6 runs (102 atoms): 161 to 585 s each on 16 vCPUs (AMD EPYC, Intel Xeon).", "r²SCAN response to a field in VASP, 4 runs (102 atoms): 647 to 966 s each on 16 vCPUs (AMD EPYC, Intel Xeon).", "r²SCAN+rVV10 force constants in VASP, 4 runs (102 atoms): 409 to 710 s each on 16 vCPUs (AMD EPYC, Intel Xeon).", "r²SCAN+rVV10 elastic constants in VASP, 6 runs (102 atoms): 521 to 1,031 s each on 16 vCPUs (AMD EPYC, Intel Xeon).", "HSE06 levels in VASP, 4 runs (102 atoms): 120 to 138 s each on 16 vCPUs (AMD EPYC, Intel Xeon).", "r²SCAN optical spectrum in VASP, 4 runs (102 atoms): 317 to 474 s each on 16 vCPUs (Intel Xeon)."]}